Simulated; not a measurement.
{"formula": "Sc4BBi2", "space_group": "I4/mmm", "property": "surface energy and work function", "of": {"face": "(1 0 1)", "terminations": ["Bi, with Sc at 0.64 Å beneath it as cut", "Sc, with ScB at 0.68 Å beneath it as cut"]}, "method": {"name": "r²SCAN on a slab", "program": "dft", "known_error": "In our r²SCAN tests, work functions were 0.2 eV too low on average and up to 0.7 (37 faces of 16 crystals), and five elements' mean surface energies within 21% of measurement; compounds' are untested."}, "notes": ["The surface stress is rough: in our test on one face of a metal, it went from 0.8 to 1.9 N/m with the mesh and the thickness.", "The cut breaks 19.3 Sc–Bi (3.04 to 3.26 Å), 11.0 Sc–Sc (3.26 to 3.27 Å) and 2.8 Sc–B (2.30 Å) bonds per nm², for the two new faces together.", "The slab's two sides differ, so its energy and stress are their means, and any pair of numbers is in the order of the terminations.", "The slab is bare and stoichiometric. A learned potential (PET-OMat) chose its cut and starting positions, from which r²SCAN relaxed it, with its middle held. A reconstruction may have been missed, and no other thickness was tried.", "The values leave out spin–orbit coupling."], "structure": {"cell": {"a": 4.607, "c": 15.099}, "sites": [["Sc", "4c", 0, 0.5, 0], ["Sc", "4e", 0, 0, 0.154], ["B", "2a", 0, 0, 0], ["Bi", "4e", 0, 0, 0.3551]], "relaxed_in": "r²SCAN", "starting_structure": "a calculated one from the Alexandria database", "slab": {"atoms": 28, "thickness_A": 17.6, "surface_cell": {"a": 4.61, "b": 8.22, "gamma": 106.3}}}, "values": {"mean_surface_energy_J_per_m2": 1.17, "work_function_eV": [4.0, 3.42], "mean_tensile_surface_stress_averaged_over_directions_N_per_m": 1.2, "outer_atoms_move_out_from_slab_middle_A": [{"Bi": -0.16}, {"Sc": -0.32}]}, "ground_state": {"method": "r²SCAN", "program": "dft", "energy_above_hull_meV_per_atom": 7, "magnetic_order": "none"}, "notes_on_the_results": {"notes": ["Another cut of this face gives 1.14 J/m², as the mean of its two sides.", "Another cut of this face gives 1.2 J/m²."]}, "run_times": {"this_property": ["The learned potential PET-OMat, first guess at the structure, which DFT may not use (7 atoms): 7 s on 4 vCPUs (AMD EPYC).", "The learned potential PET-OMat, screening and relaxations of candidate slabs, 3 runs (at most 112 atoms): from 47 s (1 face) to 3.7 min (14 faces) on 16 vCPUs (AMD EPYC), summing to 5.4 min.", "r²SCAN relaxation in a fixed cell, 6 runs (cell with vacuum): from 9 s (14 atoms, 64 k-points, 4 steps) to 6.1 min (56 atoms, 20 k-points, 6 steps) on 16 vCPUs, summing to 16 min.", "r²SCAN single point, 4 runs: from 53 s (14 atoms, 144 k-points, cell with vacuum) to 5.0 min (7 atoms, 1,440 k-points) on 4 vCPUs (Intel Xeon), summing to 11 min.", "r²SCAN single point, 7 runs: from 23 s (14 atoms, 630 k-points) to 6.3 min (56 atoms, 42 k-points, cell with vacuum) on 16 vCPUs, summing to 16 min.", "Together these used 11 vCPU-hours.", "These runs were for 6 cuts of its faces together."]}}